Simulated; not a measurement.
{"formula": "TlCr5S8", "space_group": "C2/m", "property": "effective masses", "method": {"name": "r²SCAN without spin–orbit coupling or phonons, as the bare bands' conductivity masses, averaged over each edge's carriers at 300 K", "program": "The DFT code and BoltzTraP2 26.3.1", "known_error": "We have no test on magnets, whose masses depend strongly on the functional."}, "notes": ["A carrier's mass is the harmonic mean over directions.", "The distance to the next band is the least at one k-point, among the states within 0.1 eV of the edge.", "Spin–orbit coupling on its heavy atoms can change the masses markedly.", "The moments are held in their order, which a real crystal may have lost at 300 K. Another order, even of nearly the same energy, can halve or double a heavy mass.", "The remaining notes are on the crystal's structure and ground state.", "r²SCAN can choose the wrong magnetic order, or give one to a crystal that really has none."], "caution": "Some of these results are doubtful; see the notes after them.", "structure": {"cell": {"a": 17.769, "b": 3.48, "c": 8.686, "beta": 104.87}, "sites": [["Tl", "2a", 0, 0, 0], ["Cr", "2d", 0, 0.5, 0.5], ["Cr", "4i", 0.1573, 0, 0.4794], ["Cr", "4i", 0.2051, 0, 0.8326], ["S", "4i", 0.0745, 0, 0.6547], ["S", "4i", 0.2615, 0, 0.3448], ["S", "4i", 0.3292, 0, 0.0138], ["S", "4i", 0.4142, 0, 0.6737]], "relaxed_in": "r²SCAN", "starting_structure": "a calculated one from the Materials Project"}, "values": {"electron_mass_mₑ": 2.9, "electron_masses_by_direction_mₑ": {"along b": 1.6, "at 18° from [101]": 2.8, "at 21° from [10−1]": 19}, "electron_density_of_states_mass_mₑ": 5.6, "effective_density_of_conduction_states_at_300_K_per_cm3": 3.3e+20, "distance_to_the_next_conduction_band_of_its_spin_eV": 0.01, "hole_mass_mₑ": 1.9, "hole_masses_by_direction_mₑ": {"at 14° from [10−1]": 0.92, "along b": 2.4, "at 25° from [101]": 35}, "hole_density_of_states_mass_mₑ": 2.7, "effective_density_of_valence_states_at_300_K_per_cm3": 1.1e+20, "distance_to_the_next_valence_band_of_its_spin_eV": 0.22}, "ground_state": {"method": "r²SCAN", "program": "dft", "energy_above_hull_meV_per_atom": 0, "magnetic_order": "antiferromagnetic"}, "notes_on_the_results": {"notes": ["The gap of these bands, 1.08 eV, is well under HSE06's, 1.85, but HSE06 can overstate the gaps of such compounds, so either may be the nearer.", "The magnetic cell is twice as large as the crystal's primitive cell. That folds the bands, so the next band can be the same one, brought from another wavevector.", "The remaining notes are on the crystal's structure and ground state.", "Against the structure on which the magnetic orders were first compared, the lowest one's relaxation strains the crystal by up to 1.4% and shifts atoms by up to 0.09 Å.", "Without a U, the gap in r²SCAN of a compound with moments on an open d shell can be several times too narrow."]}, "run_times": {"this_property": ["r²SCAN single point with band energies, 7 runs (28 atoms, 96 k-points, spin-polarised): from 29 s (bands at 1 k-point) to 2.0 min (bands at 263 k-points) on 16 vCPUs (AMD EPYC), summing to 9.1 min.", "BoltzTraP2, band interpolation and Boltzmann transport (28 atoms, 20 bands, 560 irreducible k-points): 19 s on 4 vCPUs (Intel Xeon).", "Together these used 2.4 vCPU-hours."]}}